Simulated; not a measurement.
{"formula": "SrHf0.375Zr0.625O3", "space_group": "I4/mcm", "property": "random alloy", "of": {"alloy": "SrHf1-xZrxO3", "x": 0.625}, "method": {"name": "r²SCAN on a special quasirandom cell of 120 atoms, at 0 K and without the entropy of mixing; the gap is HSE06's without spin–orbit coupling, self-consistent on one k-point, plus what a dense mesh adds in the end members, and with degenerate band edges averaged", "program": "The DFT code, and icet 4.0 for the arrangement", "known_error": "In our tests on crystals other than halides to which it gave 4 to 6 eV, HSE06 missed 14 measured band gaps by 0.4 eV on average, nearly always too narrow, and 28 edges of absorption by as much, either way."}, "notes": ["The distances are means over each shared site's 6 nearest atoms in the structure that is given, and leave out any bond that the cell has formed since.", "The formation energy is relative to fcc Sr (ferromagnetic in r²SCAN, unlike the real metal; the moments lower that metal by about 8 meV per Sr atom), hcp Hf, ω-Zr (lower in r²SCAN than its usual form) and O₂ molecules.", "Coordinates of k are in the reciprocal axes of the conventional cell."], "caution": "Some of these results are doubtful; see the notes after them.", "structure": {"cell": {"a": 5.797, "c": 8.232}, "sites": [["Sr", "4b", 0, 0.5, 0.25], [{"Hf": 0.375, "Zr": 0.625}, "4c", 0, 0, 0], ["O", "4a", 0, 0, 0.25], ["O", "8h", 0.2082, 0.7082, 0]], "relaxed_in": "r²SCAN", "starting_structure": "one between the relaxed SrHfO3 and SrZrO3, both begun in the structure of SrHfO3, which is a calculated one from the Materials Project"}, "values": {"band_gap_eV": 5.45, "band_gap_with_spin_orbit_eV": 5.33, "gap_type": "indirect", "valence_top_at": "zone-boundary point k = (0.5, 0.5, 0)", "conduction_bottom_at": "Γ", "least_direct_gap_eV": 5.63, "bowing_at_this_x_eV": null, "end_members_gaps_in_this_structure_eV": {"SrHfO3": 5.72, "SrZrO3": 5.22}, "mixing_energy_meV_per_atom": -4.3, "interaction_parameter_eV_per_shared_site": -0.091, "formation_energy_eV_per_atom": -3.61, "density_g_per_cm3": 6.23, "volume_Å3_per_atom": 13.83, "volume_above_vegards_law_percent": 0.0, "mean_lengths_of_the_given_structures_bonds_Å": {"Hf–O": 2.08, "Zr–O": 2.1}}, "ground_state": {"method": "r²SCAN", "program": "dft", "energy_above_hull_meV_per_atom": 5}, "notes_on_the_results": {"notes": ["The cell didn't keep the structure that is given, since the atoms of one kind of site moved 0.36 Å together, so its values are those of a distorted form.", "The conduction bottom is the mean of levels that lie up to 0.24 eV apart in this cell.", "The gap with spin–orbit coupling is HSE06's, less the 0.12 eV that the coupling takes from r²SCAN's gap in this cell.", "The bowing has no value, since the cell left the end members' symmetry. Taken as they stand, the gaps would give −0.18 eV.", "By a learned potential, SrHfO3 would distort in this structure and gain 4 meV per atom. Its energy and volume leave that out, while the alloy's cell was free to distort, so the mixing energy may be too low, and the departure from Vegard's law may be the distortion's.", "By a learned potential, SrZrO3 would distort in this structure and gain 6 meV per atom. Its energy and volume leave that out, while the alloy's cell was free to distort, so the mixing energy may be too low, and the departure from Vegard's law may be the distortion's.", "Among measured and predicted phases the hull is of SrZrO3 (Pnma) and SrHfO3 (Pnma), and lies 9 meV per atom below the end members in this structure, from which the mixing energy is taken.", "The structure is the supercell's average, in SrHfO3's symmetry, and the atoms lie up to 0.37 Å from its sites. A learned potential took the relaxation's first steps, and DFT finished it."]}, "run_times": {"this_property": ["r²SCAN single point, 3 runs (10 atoms): from 6 s (75 k-points) to 22 s (75 k-points, spin-polarised) on 4 vCPUs, summing to 44 s.", "r²SCAN relaxation (10 atoms, 75 k-points, 5 steps): 9 s on 4 vCPUs (Intel Xeon Platinum 8488C).", "r²SCAN single point with band energies, 2 runs (10 atoms, 75 k-points): 4 s (bands at 17 k-points) and 6 s (bands at 60 k-points) on 4 vCPUs (AMD EPYC 9R45).", "r²SCAN+SOC single point with band energies, 2 runs (10 atoms, 75 k-points): 19 s (bands at 10 k-points) and 26 s (with a search for the band edges over many further k-points) on 4 vCPUs (Intel Xeon).", "The learned potential PET-MAD, first guess at the structure, which DFT may not use (10 atoms): 14 s on 4 vCPUs (AMD EPYC).", "r²SCAN single point, 4 runs (10 atoms): from 7 s (75 k-points, spin-polarised) to 9 s (96 k-points) on 4 vCPUs, summing to 31 s.", "r²SCAN relaxation (10 atoms, 75 k-points, 5 steps): 7 s on 4 vCPUs (Intel Xeon).", "r²SCAN relaxation (120 atoms, 2×2×2 k-mesh, 8 steps): 5.5 min on 16 vCPUs (Intel Xeon).", "r²SCAN single point with band energies, 5 runs (10 atoms): from 4 s (75 k-points, bands at 6 k-points) to 12 s (75 k-points, bands at 60 k-points) on 4 vCPUs (Intel Xeon), summing to 32 s.", "r²SCAN single point with band energies (120 atoms, 1 k-point, bands at 7 k-points): 46 s on 16 vCPUs (Intel Xeon).", "The learned potential PET-MAD, relaxations of the shaken end members, with the choice of their supercell (120 atoms): 4.7 min on 4 vCPUs (AMD EPYC).", "HSE06 single point with band energies, 4 runs (10 atoms, bands at 3 k-points): from 15 s (75 k-points) to 22 s (12 k-points) on 16 vCPUs (Intel Xeon), summing to 68 s.", "icet and the learned potential PET-MAD, search for a special quasirandom structure, and its relaxation to start DFT from (120 atoms): 44 s on 4 vCPUs (AMD EPYC).", "r²SCAN+SOC single point with band energies, 2 runs (10 atoms, 12 k-points, bands at 3 k-points): 11 to 12 s each on 4 vCPUs (Intel Xeon).", "r²SCAN+SOC single point with band energies (120 atoms, 1 k-point, bands at 2 k-points): 1.7 min on 16 vCPUs (Intel Xeon).", "HSE06 single point with unfolded bands (120 atoms, 1 k-point, bands at 3 k-points): 53 min on 16 vCPUs (Intel Xeon).", "Together these used 17 vCPU-hours.", "Of these, the runs added for a random alloy's supercell (methods run: r²SCAN, a learned potential, HSE06, r²SCAN+SOC) used 17 vCPU-hours.", "A calculation may also rest on runs that weren't added for it.", "Its runs, timed or not, include those on its pure end members."]}}